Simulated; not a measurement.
{"formula": "Y3Pd20P6", "space_group": "Fm-3m", "property": "surface energy and work function", "of": {"face": "(1 1 0)", "termination": "Pd, with Pd2P2 at 0.69 Å, 4 Pd at 1.49 Å and Y3Pd6P2 at 2.98 Å beneath it as cut"}, "method": {"name": "r²SCAN on a slab", "program": "dft", "known_error": "In our r²SCAN tests, work functions were 0.2 eV too low on average and up to 0.7 (37 faces of 16 crystals), and five elements' mean surface energies within 21% of measurement; compounds' are untested."}, "notes": ["The surface stress is rough: in our test on one face of a metal, it went from 0.8 to 1.9 N/m with the mesh and the thickness.", "The cut isn't flat, but goes round some atoms.", "The cut breaks 36.2 Pd–Pd (2.66 to 3.02 Å), 11.4 Pd–P (2.48 Å) and 11.4 Y–Pd (3.32 Å) bonds per nm², for the two new faces together.", "The slab is bare and stoichiometric. A learned potential (PET-OMat) chose its cut and starting positions, from which r²SCAN relaxed it. A reconstruction may have been missed, and no other thickness was tried."], "values": {"surface_energy_J_per_m2": 1.35, "work_function_eV": 4.74, "tensile_surface_stress_averaged_over_directions_N_per_m": 1.7, "outer_atoms_move_out_from_slab_middle_A": {"Pd": -0.2}}, "structure": {"cell": {"a": 12.187}, "sites": [["Y", "4a", 0, 0, 0], ["Y", "8c", 0.25, 0.25, 0.25], ["Pd", "32f", 0.3846, 0.3846, 0.3846], ["Pd", "48h", 0, 0.1729, 0.1729], ["P", "24e", 0.2627, 0, 0]], "relaxed_in": "r²SCAN", "starting_structure": "a calculated one from the Materials Cloud three-dimensional crystals database, as copied in the data set Massive Atomic Diversity", "slab": {"atoms": 87, "thickness_A": 12.9, "surface_cell": {"a": 8.62, "b": 12.19, "gamma": 90.0}}}, "ground_state": {"method": "r²SCAN", "program": "dft", "energy_above_hull_meV_per_atom": 0, "magnetic_order": "none"}, "run_times": {"this_property": ["The learned potential PET-OMat, first guess at the structure, which DFT may not use (29 atoms): 14 s on 4 vCPUs (Intel Xeon).", "The learned potential PET-OMat, screening and relaxations of candidate slabs, 4 runs: from 44 s (at most 112 atoms, 1 face) to 1.9 min (at most 137 atoms, 2 faces) on 16 vCPUs, summing to 5.7 min.", "r²SCAN relaxation in a fixed cell, 4 runs (cell with vacuum): from 31 s (58 atoms, 25 k-points, 5 steps) to 3.7 min (58 atoms, 25 k-points, 9 steps) on 16 vCPUs, summing to 6.4 min.", "r²SCAN single point, 7 runs: from 30 s (58 atoms, 49 k-points, cell with vacuum) to 2.0 min (29 atoms, 560 k-points) on 16 vCPUs (AMD EPYC), summing to 9.6 min.", "Together these used 5.8 vCPU-hours.", "These runs were for 4 cuts of its faces together."]}}